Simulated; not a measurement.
{"formula": "Cu3N", "space_group": "Pm-3m", "property": "a calculation that gave no result", "of": "the paramagnet's gap, local moments and mass enhancement, from its d electrons' repulsion", "method": {"name": "DFT+DMFT, starting from the crystal as relaxed in r²SCAN", "program": "Quantum ESPRESSO 7.5", "settings": {"double_counting": "fixed", "kelvin": 600, "anion_u": true}, "in_general": "Dynamical mean-field theory solves open d shells' density–density repulsion by quantum Monte Carlo, without magnetic order, spin–orbit coupling or correlations between atoms. It starts from DFT, with a fixed U lowering anions' p levels. U is from linear response (±0.5 eV), and J 70% of the atom's. Gaps are mostly within 1 eV of measurement (Fe₂O₃'s is nearly doubled), γ within about threefold. Some Mott insulators stay metallic. Its bands are r²SCAN's, or PBEsol's if that loop fails, lets a d count run away or loses a high spin. In our tests its gaps on r²SCAN's and PBEsol's bands differed by up to about 0.8 eV, either way. On r²SCAN's its γ was lower in 9 of 10 metals, typically by 15%, and so further below measurement in 8. On r²SCAN's bands over a third of the high-spin oxides of Mn, Fe and Co didn't settle, and so got no values. On PBEsol's, the fluoride MnF₂'s gap is 2 to 4 eV too narrow. Quantum ESPRESSO gives the bands and U. TRIQS gives the orbitals and lattice sums, and w2dynamics the Monte Carlo, which TRIQS repeats. Our own scripts run the loop, fit the self-energy, and derive gaps, masses and γ."}, "notes": ["Its times may leave out other runs that it had begun."], "structure": {"cell": {"a": 3.788}, "sites": [["Cu", "3c", 0, 0.5, 0.5], ["N", "1b", 0.5, 0.5, 0.5]], "relaxed_in": "r²SCAN", "starting_structure": "a measured one from the Crystallography Open Database"}, "notes_on_the_results": {"notes": ["In PBEsol without spin, the d shell of Cu has under 0.25 states in the nearest 1.5 eV of the filled bands or of the empty ones. That is this method's cut-off, so it finds no open shell to correlate."]}, "run_times": {"this_calculation": ["Quantum ESPRESSO, PBEsol ground state with its orbital projections (4 atoms): 5 s on 16 vCPUs (Intel Xeon)."]}}